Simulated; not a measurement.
{"formula": "Rb2Pd3Se4", "space_group": "Fddd", "property": "effective masses", "method": {"name": "r²SCAN+rVV10 without spin–orbit coupling or phonons, as the bare bands' conductivity masses, averaged over each edge's carriers at 300 K", "program": "The DFT code and BoltzTraP2 26.3.1", "known_error": "In our tests against HSE06 with spin–orbit coupling, r²SCAN's mean masses were 8% off for the electrons of 12 semiconductors and 13% off for the holes of nine, which were mostly too light."}, "notes": ["A carrier's mass is the harmonic mean over directions.", "The distance to the next band is the least at one k-point, among the states within 0.1 eV of the edge.", "Coordinates of k are in the reciprocal axes of the conventional cell."], "caution": "The crystal's structure or ground state is in some doubt; see the notes after the results.", "values": {"electron_mass_mₑ": 0.9, "electron_masses_by_direction_mₑ": {"along c": 0.77, "along b": 0.8, "along a": 1.3}, "electron_density_of_states_mass_mₑ": 2.8, "effective_density_of_conduction_states_at_300_K_per_cm3": 1.2e+20, "conduction_bottom_at": "near k = (0.25, 0.62, 0)", "distance_to_the_next_conduction_band_eV": 0.22, "hole_mass_mₑ": 1.9, "hole_masses_by_direction_mₑ": {"along a": 1.2, "along b": 1.5, "along c": 11}, "hole_density_of_states_mass_mₑ": 3.4, "effective_density_of_valence_states_at_300_K_per_cm3": 1.5e+20, "valence_top_at": "near k = (0.67, 0, 0)", "distance_to_the_next_valence_band_eV": 0.0}, "structure": {"origin_choice": 2, "cell": {"a": 6.36, "b": 11.051, "c": 26.861}, "sites": [["Rb", "16g", 0.125, 0.125, 0.5502], ["Pd", "8a", 0.125, 0.125, 0.125], ["Pd", "16g", 0.125, 0.125, 0.3746], ["Se", "32h", 0.1217, 0.2914, 0.0637]], "relaxed_in": "r²SCAN+rVV10", "starting_structure": "a calculated one from the Materials Project"}, "ground_state": {"method": "r²SCAN+rVV10", "program": "dft", "energy_above_hull_meV_per_atom": 0, "magnetic_order": "none"}, "notes_on_the_results": {"notes": ["The remaining notes are on the crystal's structure and ground state.", "At its size, the gap in r²SCAN+rVV10 is typically 20 to 40% too narrow, by our tests, and can be under half the real one."]}, "run_times": {"this_property": ["r²SCAN+rVV10 single point with band energies, 6 runs (18 atoms, 20 k-points): from 12 s (bands at 32 k-points) to 67 s (bands at 320 k-points) on 16 vCPUs (AMD EPYC), summing to 4.0 min.", "r²SCAN+rVV10 single point with band energies (18 atoms, 20 k-points, bands at 2 k-points): 17 s on 4 vCPUs (AMD EPYC).", "BoltzTraP2, band interpolation and Boltzmann transport (18 atoms, 8 bands, 524 irreducible k-points): 10 s on 4 vCPUs (Intel Xeon).", "Together these used 67 vCPU-minutes."]}}